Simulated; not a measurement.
{"formula": "Na3V(CO3)(PO4)", "space_group": "P2_1/m", "property": "altermagnetism and spin splitting", "method": {"name": "r²SCAN+U (U = 1 eV on V)", "program": "dft", "known_error": "Its classing of a given order agreed with a second analysis for all 137 antiferromagnets in our tests, so it is as sure as the calculated order and structure."}, "notes": ["In the calculated order, spins are opposed in half of the V–V pairs at 4.93 Å and in all at 5.15 Å. The real crystal's pattern can be another.", "The remaining notes are on the crystal's structure and ground state.", "In our tests on oxides, the gap in r²SCAN with a U missed measured ones by 0.5 eV on average, and was about as often too wide as too narrow.", "r²SCAN+U can choose the wrong magnetic order, or give one to a crystal that really has none."], "caution": "The crystal's structure or ground state is in some doubt; see the notes after the results.", "structure": {"cell": {"a": 5.146, "b": 6.713, "c": 8.885, "beta": 91.04}, "sites": [["Na", "2e", 0.2288, 0.25, 0.0827], ["Na", "4f", 0.2529, 0.5069, 0.7297], ["V", "2e", 0.7778, 0.25, 0.655], ["C", "2e", 0.7187, 0.25, 0.9415], ["P", "2e", 0.2896, 0.25, 0.4116], ["O", "2e", 0.1548, 0.25, 0.5642], ["O", "2e", 0.5158, 0.25, 0.853], ["O", "2e", 0.5872, 0.25, 0.4393], ["O", "2e", 0.6976, 0.25, 0.0844], ["O", "2e", 0.9442, 0.25, 0.8795], ["O", "4f", 0.2126, 0.0666, 0.3154]], "relaxed_in": "r²SCAN+U (U = 1 eV on V)", "starting_structure": "a calculated one from the Materials Project"}, "values": {"is_altermagnet": false, "largest_spin_moment_within_a_sphere_μB": 2.26}, "ground_state": {"method": "r²SCAN+U", "program": "dft", "energy_above_hull_meV_per_atom": 32, "magnetic_order": "antiferromagnetic"}, "notes_on_the_results": {"notes": ["It isn't an altermagnet, since a translation takes one spin's atoms to the other's, which makes the two spins' bands the same at every k-point. None of the orders that were searched is one.", "The remaining notes are on the crystal's structure and ground state.", "Learned potentials relaxed some other structures of this formula and put them higher, and DFT didn't calculate them, so one may still be lower."]}}